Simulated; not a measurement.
{"formula": "CeHPo", "space_group": "P-6m2", "property": "orbital make-up of the electronic states", "method": {"name": "r²SCAN, with Löwdin's projections of the states", "program": "our DFT code", "known_error": "In our tests on 61 crystals, our DFT code and VASP agreed within 0.05 eV on a centre and 1 point on a share nine times in ten, but another choice of orbitals often changes a share by 10 to 60% of itself, and typically moves a centre by 0.1 eV, or by 0.3 for an early metal's d and 0.7 for a metal's p."}, "notes": ["Our DFT code projects the states on free atoms' orbitals, made orthogonal by Löwdin's method, and our own script averages over energy, so counts and shares are approximate.", "A shell's centre is the mean energy of the middle 80% of its filled states, over all its element's atoms, and its marks are the means around their 10% and 90% points. Its count includes its share of the bonds, so a formally empty shell has one too.", "Energies are from the valence-band top, and states are counted down to −12 eV, or −17 for Ce 5d and Po 6p. A shell may have gaps between its marks, so its centre is a mean and needn't be a level. Weight in a distant band can pull a mark far out, and the centre too.", "The shares of the highest filled and the lowest empty state are means over any states that are degenerate with them. Those within 0.3 eV can differ, since a flatter band nearby can outweigh that state.", "The rest of the states lies in shells that aren't named, such as most elements' outer s, or in no orbital, as between the atoms. Most metals' empty p shells aren't projected on, so their neighbours' counts and shares take in part of that weight.", "The d shell of Ce is wide enough to take in part of the neighbours' states, so its weight in the filled states can be too high.", "These states are calculated without spin–orbit coupling, which would split Ce 4f and Po 6p.", "The remaining notes are on the crystal's structure and ground state.", "Nearly all the compounds of Po from which the hull is built are copies of like elements' compounds, so a missing competing phase is likelier than usual.", "r²SCAN leaves the 4f electron of trivalent Ce at the Fermi level, which can make an insulator a metal. A partly filled 4f shell has several states in r²SCAN, and a calculation can end in one that is up to 0.1 eV per atom above the lowest.", "Beside the open 4f shell of trivalent Ce, Eu or Yb, the gap in r²SCAN usually opens at the 4f levels, and was 4 to 8 times too narrow in our tests on five oxides.", "r²SCAN can choose the wrong magnetic order, or give one to a crystal that really has none."], "caution": "The crystal's structure or ground state is in some doubt; see the notes after the results.", "structure": {"cell": {"a": 4.235, "c": 4.529}, "sites": [["Ce", "1a", 0, 0, 0], ["H", "1c", "1/3", "2/3", 0], ["Po", "1f", "2/3", "1/3", 0.5]], "relaxed_in": "r²SCAN", "starting_structure": "a guess, made by putting other elements into another crystal's structure, with its cell estimated from like compounds, by learned potentials and a fit to DFT's volumes"}, "values": {"filled_shells": {"Ce 5d": {"electrons_per_atom": 2.0, "centre_eV": -2.76, "lower_mark_eV": -7.3, "upper_mark_eV": -1.4}, "Ce 4f": {"electrons_per_atom": 1.2, "centre_eV": -0.29, "lower_mark_eV": -1.8, "upper_mark_eV": -0.1}, "H 1s": {"electrons_per_atom": 1.2, "centre_eV": -3.43, "lower_mark_eV": -4.5, "upper_mark_eV": -2.0}, "Po 6p": {"electrons_per_atom": 4.3, "centre_eV": -2.35, "lower_mark_eV": -4.0, "upper_mark_eV": -1.3}}, "shares_within_0.3_eV_of_the_valence_band_top_percent": {"Ce 4f": 95, "Ce 5d": 3, "Po 6p": 2}, "shares_within_0.3_eV_of_the_conduction_band_bottom_percent": {"Ce 4f": 95, "Ce 5d": 4, "Po 6p": 1, "the rest": 1}, "shares_of_the_highest_filled_state_percent": {"Ce 4f": 85, "Po 6p": 8, "Ce 5d": 6}, "shares_of_the_lowest_empty_state_percent": {"Ce 4f": 63, "Ce 5d": 27, "H 1s": 2, "Po 6p": 2, "the rest": 5}}, "ground_state": {"method": "r²SCAN", "program": "our DFT code", "energy_above_hull_meV_per_atom": 0, "magnetic_order": "antiferromagnetic", "kind_of_order_is_decided_in_this_method": false}, "notes_on_the_results": {"notes": ["The remaining notes are on the crystal's structure and ground state.", "Four compounds that might be among its lowest competing phases went uncalculated, so the energy above the hull may be too low.", "The magnetic order is undecided, since the states that were compared may fill their orbitals differently."]}, "run_times": {"this_property": ["Our DFT code, r²SCAN single point with density of states (12 atoms, 112 k-points, 672-point k-mesh for the density of states, spin-polarised): 1.9 min on 16 vCPUs (Intel Xeon)."]}}